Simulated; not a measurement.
{"formula": "GeO2", "space_group": "P4_12_12", "property": "elastic stiffness", "method": {"name": "r²SCAN, from the stresses under strains of about 1% with the atoms relaxed, at 0 K", "program": "dft", "known_error": "In our tests of r²SCAN on semiconductors and insulators without moments, the bulk modulus was typically 6% from the measured one (167 crystals), and the shear modulus 4%, mostly too high (57)."}, "notes": ["The constants are the independent ones, in Voigt's notation, with x along a and y in the plane of a and b.", "The first three moduli are a polycrystal's, as Hill's means of Reuss's and Voigt's bounds, and they give the sound speeds and the Debye temperature. The hydrostatic bulk modulus is a single crystal's, in the limit of zero pressure. The minimum conductivity is Cahill's estimate of what vibrations alone would carry in the same solid fully disordered, at high temperature, and isn't the crystal's.", "An elastically stable crystal can still have unstable vibrations.", "The remaining notes are on the crystal's structure and ground state.", "The gap in r²SCAN is typically 20 to 30% too narrow, by our tests."], "structure": {"cell": {"a": 4.98, "c": 7.11}, "sites": [["Ge", "4a", 0.1742, 0.1742, 0], ["O", "8b", 0.1671, 0.7742, 0.4573]], "relaxed_in": "r²SCAN", "starting_structure": "a calculated one from the Materials Project"}, "values": {"bulk_modulus_GPa": 20.5, "shear_modulus_GPa": 25.7, "young_modulus_GPa": 54.3, "poisson_ratio": 0.06, "elastically_stable": true, "elastic_constants_GPa": {"C11": 48.5, "C12": 2.7, "C13": 9.7, "C33": 43.2, "C44": 46.7, "C66": 12.9}, "density_g_per_cm3": 3.94, "hydrostatic_bulk_modulus_GPa": 20.5, "bulk_modulus_bounds_GPa": [20.5, 20.5], "shear_modulus_bounds_GPa": [22.2, 29.1], "universal_anisotropy_index": 1.6, "bulk_over_shear_modulus": 0.8, "young_moduli_along_x_y_z_GPa": [46.3, 46.3, 39.5], "linear_compressibilities_along_x_y_z_per_TPa": [16.6, 16.6, 15.7], "longitudinal_sound_speed_km_per_s": 3.73, "transverse_sound_speed_km_per_s": 2.55, "mean_sound_speed_km_per_s": 2.78, "debye_temperature_K": 338, "minimum_lattice_thermal_conductivity_W_per_m_K": 0.82}, "measured": ["Measured on GeO2 (tetragonal, P42/mnm): Debye temperature 870 K.", "Measured on GeO2 (amorphous): Poisson's ratio 0.21.", "Measured on GeO2 (amorphous, vitreous): Poisson's ratio 0.19 (77 K).", "Measured on GeO2 (amorphous, vitreous): Poisson's ratio 0.197 (298 K).", "Measured on GeO2 (amorphous): Young's modulus 43.1 GPa.", "Measured on GeO2 (amorphous, vitreous): Young's modulus 43.3 GPa (298 K).", "Measured on GeO2 (rutile, P42/mnm): bulk modulus 265 GPa (single crystal, isothermal, K' assumed 4, diamond anvil cell XRD).", "Measured on GeO2 (rutile, P42/mnm): bulk modulus 258 GPa (K' fixed at 7).", "Measured on GeO2 (amorphous): bulk modulus 23 GPa.", "Measured on GeO2 (rutile, P42/mnm): density 6.286 g/cm³ (293 K, X-ray).", "Measured on GeO2 (amorphous, vitreous): density 3.637 g/cm³ (298 K).", "Measured on GeO2 (amorphous): density 3.604 g/cm³.", "Measured on GeO2 (amorphous): longitudinal speed of sound 3.61 km/s (290 K).", "Measured on GeO2 (rutile, P42/mnm): longitudinal speed of sound 8.56 km/s (298 K).", "Measured on GeO2 (amorphous, vitreous): shear modulus 18.9 GPa (77 K).", "Measured on GeO2 (amorphous): shear modulus 18 GPa.", "Measured on GeO2 (tetragonal, P42/mnm): shear modulus 150 GPa.", "Measured on GeO2 (rutile, P42/mnm): transverse speed of sound 4.9 km/s (298 K).", "Measured on GeO2 (amorphous): transverse speed of sound 2.21 km/s (290 K)."], "ground_state": {"method": "r²SCAN", "program": "dft", "energy_above_hull_meV_per_atom": 72, "magnetic_order": "none"}, "notes_on_the_results": {"notes": ["The remaining notes are on the crystal's structure and ground state.", "The crystal lies 72 meV per atom above another structure of this formula, one from the Materials Project in space group P4_2/mnm."]}, "run_times": {"this_property": ["r²SCAN relaxation in a fixed cell for the elastic constants, 2 runs (12 atoms, 96 k-points, 5 steps): 13 to 15 s each on 16 vCPUs (AMD EPYC).", "r²SCAN relaxation in a fixed cell for the elastic constants, 3 runs (12 atoms, 96 k-points): from 13 s (1 step) to 31 s (5 steps) on 4 vCPUs (AMD EPYC), summing to 74 s.", "Together these used 12 vCPU-minutes."]}}